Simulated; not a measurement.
{"material": "amorphous SiO₂/largely crystalline HfO₂ with an oxide layer of B", "family": "dipole layers between amorphous silica and largely crystalline hafnia", "design": {"dopant": "B", "codopant": null, "share": 50}, "added_cations_1e14_per_cm2": {"B": 7.26}, "method": "Learned potentials made this structure. NEP89 quenched the two films, and PET-MAD relaxed them, and then, with every mass set to 25 u, melted the middle of the stack at 5000 K, held it at 3200 K for 4.5 ps, cooled it to 1400 K in 9 ps and then to 100 K, and relaxed it. r²SCAN at 500 eV (PAW, Γ point, dipole correction) then relaxed it for up to 12 steps, towards 0.12 eV/Å. Atoms tagged 0 stayed where the potentials put them, and those tagged 2 moved as one body. A threshold shift is the vacuum step of a blank, which is the same stack with a layer of HfO₂, less this stack's.", "check_against_measurements": "This method missed its check: for six elements, differences between mean shifts were 0.32 V off, where 0.25 was allowed and predicting no change gives 0.44. That supports a large change's direction, and not its size. The other quantities are unchecked. No measured shift was compared for B.", "limits": "There is no silicon channel, gate metal or fixed charge, and the layer was put at the interface by hand. The potentials have no explicit long-range electrostatics. PET-MAD's energies favour large dipoles more than r²SCAN's do, so it probably exaggerates differences between layers. The slab's free faces can set its gap.", "note": "This is one small glass. Its step scatters by about 0.8 V from glass to glass, so only the mean of many is a prediction. A state's shares are as the DFT code divides it among the atoms, and another division would give other shares.", "caution": "Some of these results are doubtful; see the notes after them.", "zero_of_the_shifts": "The blank only adds HfO₂ to HfO₂, which should shift nothing, yet its vacuum step lies 0.26 ± 0.05 V from that of the stack with no layer, for an unknown cause. So the zero of these shifts is unsure by about that much, and those from the blank were mostly more negative than the measured ones. This layer's mean shift is negative from the blank and positive from the stack with no layer, so the calculation doesn't show which way it moves a threshold.", "threshold_shift_of_all_cells_V": {"mean": -0.07, "standard_error": 0.08, "cells": 127, "mean_from_the_stack_with_no_layer": 0.189}, "r2SCAN": {"vacuum_step_hafnia_less_silica_eV": -1.051, "slab_gap_eV": 4.325, "highest_filled_state_shares": {"O": 0.96, "Si": 0.0, "Hf": 0.04, "B": 0.0}, "lowest_empty_state_shares": {"O": 0.38, "Si": 0.0, "Hf": 0.61, "B": 0.01}, "threshold_shift_V": 0.283, "largest_force_left_eV_per_angstrom": 0.054, "dopants": {"B": {"effective_coordination_number": 3.31, "oxygen_bond_angstrom": 1.407, "share_of_its_oxygens_on_Si": 0.27, "share_of_its_oxygens_on_Hf": 0.73}}, "Si_O_Si_bridges": 42, "oxygens_on_one_Si": 12, "O_O_bonds": 0}, "structure_from_the_learned_potentials": {"cell_angstrom": [10.5, 10.5, 29.0], "elements": "O Si Si O O Si Si O O Si O O O O O O Si Si O O O O O Si O O O O O Si O O Si Si Si O O O O O Si O Si O O Si O Si O O O O O O Si Si Si O Si O Si O O O O O Si Si Si O O O O O Hf O O O O O Hf O Hf O Hf O O O O Hf O O O O O Hf O Hf Hf O Hf O O Hf Hf O O O O Hf O O Hf O O Hf Hf O Hf Hf O Hf Hf O O O Hf O O O O Hf O Hf O O Hf Hf O O O O O O B O B O O O O B O B O O B O O B O B O B", "tags": "10001001011011011111001100001111101001110010110010011001110010110010011122221221212122121122222112222121121211221221121211111121211221122211111111111111111111111111", "positions_angstrom": [[1.876, 3.202, 10.974], [0.858, 0.258, 6.73], [0.683, 7.931, 6.382], [0.767, 7.976, 8.012], [5.685, 3.68, 14.674], [5.648, 7.048, 6.637], [1.409, 3.101, 6.795], [4.108, 5.998, 18.55], [6.904, 7.275, 5.584], [3.28, 0.358, 12.43], [8.681, 8.491, 14.624], [8.52, 2.298, 8.257], [3.425, 0.707, 13.985], [4.503, 1.133, 11.665], [2.857, 6.079, 8.102], [3.388, 9.295, 12.021], [1.262, 2.458, 12.269], [4.733, 0.975, 10.062], [6.941, 9.399, 9.728], [1.765, 8.563, 10.321], [10.346, 3.455, 6.537], [1.143, 9.414, 5.848], [1.788, 0.908, 12.078], [7.134, 8.736, 11.217], [4.306, 6.373, 5.981], [8.108, 4.556, 7.036], [7.948, 8.412, 7.669], [8.141, 2.042, 5.784], [5.655, 8.48, 11.734], [7.441, 2.477, 9.498], [10.42, 6.624, 10.74], [2.319, 6.018, 10.835], [5.11, 9.078, 16.553], [8.178, 8.204, 6.048], [4.326, 8.676, 10.823], [1.36, 10.481, 8.253], [1.685, 6.778, 5.854], [3.578, 1.796, 9.34], [4.453, 9.891, 9.719], [1.526, 7.529, 12.801], [8.206, 0.493, 6.338], [6.148, 6.028, 7.785], [7.229, 4.174, 14.577], [6.993, 0.261, 7.433], [10.175, 2.588, 12.312], [1.331, 7.21, 11.225], [1.627, 2.932, 8.382], [8.802, 3.104, 6.861], [9.808, 8.878, 9.651], [5.395, 8.51, 7.366], [6.852, 3.969, 9.287], [7.926, 3.854, 13.139], [4.278, 7.262, 9.99], [9.749, 0.4, 6.852], [2.838, 5.842, 6.508], [2.7, 3.112, 9.596], [9.212, 7.314, 9.924], [8.107, 2.33, 10.937], [6.639, 9.308, 8.101], [1.596, 1.596, 6.162], [8.577, 2.509, 12.472], [2.412, 4.269, 6.222], [1.231, 9.267, 14.471], [6.154, 1.498, 9.554], [9.667, 7.594, 5.859], [8.064, 9.692, 5.343], [3.374, 5.941, 9.623], [0.899, 9.18, 9.103], [7.376, 5.182, 8.353], [8.567, 6.15, 8.961], [3.79, 5.407, 15.981], [3.772, 4.359, 9.62], [4.587, 6.616, 21.846], [4.256, 8.365, 23.656], [3.108, 10.115, 23.231], [7.065, 4.866, 23.61], [8.256, 2.316, 18.304], [9.51, 8.368, 23.654], [7.108, 10.119, 21.651], [8.724, 0.606, 16.097], [0.444, 1.366, 22.124], [5.931, 8.285, 19.982], [5.701, 4.865, 22.132], [8.215, 4.88, 19.423], [3.111, 3.115, 23.228], [1.813, 4.871, 23.607], [9.67, 5.866, 16.243], [7.114, 6.61, 21.649], [5.891, 1.424, 20.008], [4.863, 10.189, 19.525], [4.584, 3.116, 21.837], [4.582, 10.118, 21.846], [9.835, 6.619, 21.841], [1.812, 1.366, 23.597], [9.509, 4.871, 23.657], [1.652, 10.156, 19.424], [8.519, 7.112, 18.152], [8.364, 6.616, 23.234], [5.699, 1.368, 22.135], [9.507, 1.361, 23.652], [8.362, 3.117, 23.239], [0.208, 3.568, 17.931], [1.859, 3.12, 21.644], [1.572, 3.149, 19.506], [4.46, 3.455, 16.144], [7.114, 3.116, 21.652], [7.828, 9.345, 12.614], [9.835, 3.12, 21.848], [0.655, 1.393, 19.97], [9.379, 2.39, 16.637], [9.828, 10.116, 21.836], [7.068, 8.365, 23.602], [9.983, 5.479, 18.382], [1.859, 10.113, 21.643], [1.863, 6.615, 21.644], [6.937, 3.106, 19.421], [7.863, 7.124, 16.106], [4.253, 1.37, 23.656], [7.534, 10.475, 14.731], [3.111, 6.615, 23.232], [0.773, 8.349, 20.034], [1.952, 0.126, 15.709], [7.022, 6.614, 19.458], [4.272, 7.788, 17.05], [0.658, 4.882, 20.053], [5.54, 10.077, 17.722], [0.45, 4.87, 22.129], [1.792, 3.065, 13.662], [1.815, 8.368, 23.601], [5.324, 3.749, 17.989], [6.19, 6.464, 17.496], [8.362, 10.115, 23.233], [7.065, 1.37, 23.611], [2.261, 7.004, 19.594], [1.141, 6.517, 18.117], [4.255, 4.861, 23.651], [0.448, 8.369, 22.126], [5.697, 8.367, 22.132], [3.776, 1.556, 16.07], [3.249, 0.855, 19.355], [5.664, 4.889, 19.966], [6.498, 8.689, 15.781], [10.136, 8.823, 12.749], [5.751, 0.732, 14.88], [4.391, 0.635, 15.101], [2.33, 3.711, 15.838], [0.839, 8.546, 13.414], [1.341, 10.156, 17.461], [8.021, 7.433, 11.017], [7.27, 5.783, 14.866], [0.829, 1.801, 15.555], [2.505, 5.109, 15.727], [3.976, 9.776, 15.636], [1.261, 3.078, 14.98], [0.042, 3.93, 15.186], [8.182, 1.288, 13.422], [8.923, 8.777, 13.299], [3.338, 3.979, 19.331], [3.258, 8.743, 19.47], [4.818, 6.68, 17.573], [1.415, 5.868, 15.415], [4.543, 4.607, 18.973], [7.976, 3.432, 15.802], [0.19, 5.244, 15.555]]}, "structure_after_r2SCAN": {"cell_angstrom": [10.5, 10.5, 29.0], "elements": "O Si Si O O Si Si O O Si O O O O O O Si Si O O O O O Si O O O O O Si O O Si Si Si O O O O O Si O Si O O Si O Si O O O O O O Si Si Si O Si O Si O O O O O Si Si Si O O O O O Hf O O O O O Hf O Hf O Hf O O O O Hf O O O O O Hf O Hf Hf O Hf O O Hf Hf O O O O Hf O O Hf O O Hf Hf O Hf Hf O Hf Hf O O O Hf O O O O Hf O Hf O O Hf Hf O O O O O O B O B O O O O B O B O O B O O B O B O B", "tags": "10001001011011011111001100001111101001110010110010011001110010110010011122221221212122121122222112222121121211221221121211111121211221122211111111111111111111111111", "positions_angstrom": [[2.022, 3.19, 10.936], [0.858, 0.258, 6.73], [0.683, 7.931, 6.382], [0.767, 7.976, 8.012], [5.809, 3.752, 14.618], [5.648, 7.048, 6.637], [1.409, 3.101, 6.795], [4.255, 6.097, 18.475], [6.904, 7.275, 5.584], [3.31, 0.386, 12.367], [8.802, 8.573, 14.552], [8.52, 2.298, 8.257], [3.52, 0.782, 13.899], [4.5, 1.166, 11.569], [2.857, 6.079, 8.102], [3.422, 9.319, 11.979], [1.341, 2.487, 12.211], [4.758, 0.976, 9.983], [6.971, 9.407, 9.717], [1.785, 8.548, 10.298], [10.346, 3.455, 6.537], [1.143, 9.414, 5.848], [1.806, 0.914, 12.042], [7.174, 8.756, 11.204], [4.306, 6.373, 5.981], [8.108, 4.556, 7.036], [7.948, 8.412, 7.669], [8.141, 2.042, 5.784], [5.693, 8.498, 11.717], [7.458, 2.484, 9.5], [10.438, 6.61, 10.732], [2.345, 6.003, 10.816], [5.222, 9.147, 16.454], [8.178, 8.204, 6.048], [4.368, 8.685, 10.799], [1.36, 10.481, 8.253], [1.685, 6.778, 5.854], [3.645, 1.802, 9.201], [4.489, 9.884, 9.671], [1.549, 7.531, 12.775], [8.206, 0.493, 6.338], [6.148, 6.028, 7.785], [7.351, 4.253, 14.511], [6.993, 0.261, 7.433], [10.266, 2.7, 12.181], [1.354, 7.198, 11.2], [1.627, 2.932, 8.382], [8.802, 3.104, 6.861], [9.818, 8.876, 9.658], [5.395, 8.51, 7.366], [6.852, 3.969, 9.287], [8.021, 3.911, 13.066], [4.304, 7.261, 9.986], [9.749, 0.4, 6.852], [2.838, 5.842, 6.508], [2.774, 3.112, 9.528], [9.226, 7.309, 9.927], [8.128, 2.318, 10.932], [6.639, 9.308, 8.101], [1.596, 1.596, 6.162], [8.684, 2.565, 12.425], [2.412, 4.269, 6.222], [1.332, 9.33, 14.39], [6.195, 1.486, 9.53], [9.667, 7.594, 5.859], [8.064, 9.692, 5.343], [3.405, 5.938, 9.61], [0.899, 9.18, 9.103], [7.376, 5.182, 8.353], [8.565, 6.151, 8.964], [3.927, 5.457, 15.93], [3.836, 4.367, 9.56], [4.741, 6.75, 21.76], [4.411, 8.499, 23.571], [3.262, 10.25, 23.145], [7.22, 5.0, 23.525], [8.422, 2.454, 18.255], [9.664, 8.503, 23.568], [7.263, 10.253, 21.566], [8.8, 0.678, 16.108], [0.599, 1.5, 22.039], [6.077, 8.414, 19.892], [5.856, 4.999, 22.047], [8.359, 5.02, 19.358], [3.266, 3.249, 23.143], [1.968, 5.005, 23.521], [9.804, 5.932, 16.163], [7.268, 6.744, 21.564], [6.035, 1.547, 19.916], [5.001, 10.311, 19.437], [4.739, 3.25, 21.752], [4.737, 10.252, 21.761], [9.99, 6.753, 21.755], [1.966, 1.5, 23.511], [9.663, 5.005, 23.572], [1.793, 10.277, 19.344], [8.661, 7.234, 18.06], [8.519, 6.75, 23.148], [5.854, 1.502, 22.05], [9.661, 1.496, 23.567], [8.517, 3.251, 23.153], [0.353, 3.684, 17.851], [2.013, 3.254, 21.559], [1.718, 3.266, 19.422], [4.594, 3.503, 16.084], [7.269, 3.25, 21.567], [7.897, 9.415, 12.552], [9.989, 3.254, 21.763], [0.799, 1.515, 19.883], [9.512, 2.467, 16.574], [9.983, 10.25, 21.75], [7.222, 8.5, 23.517], [10.126, 5.591, 18.3], [2.013, 10.247, 21.558], [2.018, 6.749, 21.559], [7.081, 3.227, 19.351], [7.996, 7.207, 16.034], [4.408, 1.504, 23.571], [7.658, 10.552, 14.701], [3.265, 6.749, 23.146], [0.909, 8.471, 19.946], [2.084, 0.177, 15.63], [7.169, 6.747, 19.37], [4.394, 7.857, 16.948], [0.826, 5.024, 19.961], [5.619, 10.171, 17.612], [0.604, 5.004, 22.044], [1.883, 3.093, 13.593], [1.97, 8.502, 23.515], [5.479, 3.854, 17.902], [6.331, 6.56, 17.408], [8.517, 10.249, 23.147], [7.219, 1.504, 23.526], [2.383, 7.125, 19.505], [1.269, 6.651, 18.025], [4.41, 4.996, 23.566], [0.603, 8.504, 22.04], [5.851, 8.501, 22.047], [3.912, 1.6, 15.992], [3.387, 0.979, 19.256], [5.803, 5.006, 19.883], [6.624, 8.767, 15.712], [10.223, 8.924, 12.674], [5.867, 0.796, 14.755], [4.506, 0.695, 14.998], [2.468, 3.757, 15.757], [0.913, 8.604, 13.35], [1.494, 10.22, 17.382], [8.041, 7.437, 11.026], [7.411, 5.861, 14.787], [0.954, 1.855, 15.507], [2.644, 5.158, 15.659], [4.1, 9.823, 15.507], [1.384, 3.126, 14.921], [0.176, 3.989, 15.115], [8.397, 1.349, 13.42], [9.014, 8.869, 13.226], [3.491, 4.066, 19.228], [3.402, 8.857, 19.391], [4.956, 6.766, 17.49], [1.555, 5.919, 15.352], [4.693, 4.711, 18.888], [8.118, 3.505, 15.72], [0.326, 5.3, 15.486]]}, "notes_on_the_results": {"known_limit": "The melt's height was fixed by an assumed volume for each oxide, mostly near its crystal's, so the added thickness largely repeats that input, and says little about which volumes suit a glass. Also, the blank's own HfO₂ opens about two Si–O–Si bridges a cell, and leaves about four more oxygens on one Si, so a gain in bridges against the blank needn't mean that a layer makes any. "}, "run_times": ["melt and quench of 2 cells with the learned potential PET-MAD, 64 runs (164 atoms): 2,351 to 4,803 s each on 4 vCPUs (AMD EPYC, Intel Xeon).", "r²SCAN relaxation, 128 runs (164 atoms): 96 to 655 s each on 16 vCPUs (AMD EPYC, Intel Xeon).", "HSE06 single point, 4 runs (164 atoms): 414 to 902 s each on 16 vCPUs (AMD EPYC, Intel Xeon)."]}